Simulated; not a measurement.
{"formula": "Mn2P4O13", "space_group": "C222_1", "property": "effective masses", "method": {"name": "r²SCAN+U without spin–orbit coupling or phonons, as the bare bands' conductivity masses, averaged over each edge's carriers at 300 K", "program": "The DFT code and BoltzTraP2 26.3.1"}, "notes": ["A carrier's mass is the harmonic mean over directions.", "The distance to the next band is the least at one k-point, among the states within 0.1 eV of the edge.", "The moments are held in their order, which a real crystal may have lost at 300 K. Another order, even of nearly the same energy, can halve or double a heavy mass.", "Values are capped at 50 mₑ. A heavier mass is only rough, and the interpolation's noise can make it far too light.", "These masses can depend strongly on the U, and with the same U two codes differed by a quarter in one of our tests. Real carriers in such a crystal may hop as small polarons, which are left out.", "The remaining notes are on the crystal's structure and ground state.", "In our tests on oxides, the gap in r²SCAN with a U missed measured ones by 0.5 eV on average, and was about as often too wide as too narrow.", "r²SCAN+U can choose the wrong magnetic order, or give one to a crystal that really has none."], "caution": "Some of these results are doubtful; see the notes after them.", "structure": {"cell": {"a": 6.969, "b": 15.646, "c": 8.225}, "sites": [["Mn", "8c", 0.219, 0.1458, 0.127], ["P", "8c", 0.2238, 0.4399, 0.2773], ["P", "8c", 0.2124, 0.3403, 0.9861], ["O", "4b", 0, 0.4401, 0.25], ["O", "8c", 0.0225, 0.3657, 0.9191], ["O", "8c", 0.1359, 0.1643, 0.3516], ["O", "8c", 0.2046, 0.0823, 0.601], ["O", "8c", 0.2082, 0.0267, 0.1756], ["O", "8c", 0.2125, 0.1291, 0.8917], ["O", "8c", 0.2178, 0.2645, 0.1004]], "relaxed_in": "r²SCAN+U (U = 1.7 eV on Mn)", "starting_structure": "a calculated one from the Materials Project"}, "values": {"electron_mass_mₑ": 6.2, "electron_masses_by_direction_mₑ": {"along b": 3.6, "along c": 5.0, "along a": "over 50"}, "electron_density_of_states_mass_mₑ": 7.3, "effective_density_of_conduction_states_at_300_K_per_cm3": 5e+20, "distance_to_the_next_conduction_band_of_its_spin_eV": 0.0, "hole_mass_mₑ": 5.0, "hole_masses_by_direction_mₑ": {"along a": 2.4, "along c": 7.1, "along b": 24}, "hole_density_of_states_mass_mₑ": 5.0, "effective_density_of_valence_states_at_300_K_per_cm3": 2.8e+20, "distance_to_the_next_valence_band_of_its_spin_eV": 0.0}, "ground_state": {"method": "r²SCAN+U", "program": "dft", "energy_above_hull_meV_per_atom": 40, "magnetic_order": "antiferromagnetic"}, "notes_on_the_results": {"notes": ["Electrons: 3.58 mₑ along b, 5.03 along c and 160 along a, with a harmonic mean of 6.20. Their density-of-states mass, with all bands and valleys, is 7.32 mₑ. At the edge's own wavevector, the next band of its spin lies 0.13 eV higher. Among the states within 0.1 eV of the edge, that vertical distance falls to zero.", "The gap of these bands, 1.77 eV, is well under HSE06's, 3.30, but HSE06 can overstate the gaps of such compounds, so either may be the nearer.", "The magnetic cell is twice as large as the crystal's primitive cell. That folds the bands, so the next band can be the same one, brought from another wavevector.", "The remaining notes are on the crystal's structure and ground state.", "Another structure of this formula, one from the Materials Project in space group P2_1/c, lies 30 meV per atom below the crystal."], "on_the_method": {"known_error": "We have no test on magnets or on bands as narrow as its electrons' and holes', whose masses depend strongly on the functional and the U, and whose real carriers often hop as small polarons."}}, "run_times": {"this_property": ["r²SCAN+U single point with band energies, 8 runs (76 atoms, 48 k-points, spin-polarised): from 58 s (bands at 1 k-point) to 9.1 min (bands at 160 k-points) on 16 vCPUs (AMD EPYC), summing to 49 min.", "BoltzTraP2, band interpolation and Boltzmann transport (76 atoms, 24 bands, 241 irreducible k-points): 4 s on 4 vCPUs (Intel Xeon).", "Together these used 13 vCPU-hours."]}}